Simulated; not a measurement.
{"formula": "ZrW2O8", "space_group": "P2_13", "property": "the gap in a hybrid made for molecules, with unscreened exchange at long range", "method": {"name": "a long-range corrected hybrid, starting from the crystal as relaxed in r²SCAN", "program": "dft", "settings": {"hybrid": "CAM-B3LYP"}, "run_in": "CAM-B3LYP", "as_run": ["The DFT code calculated the crystal as relaxed in r²SCAN, with no atom moved, in CAM-B3LYP, which has 19% exact exchange at short range and 65% at long range, with parameters fitted to molecules."], "in_general": "CAM-B3LYP (Yanai et al., 2004) and LC-ωPBE (Vydrov and Scuseria, 2006) lack a crystal's screening. Spin–orbit coupling and zero-point motion are left out. Allowing for those, in our tests CAM-B3LYP's gaps were 1 to 3 eV too wide in semiconductors and main-group oxides, and LC-ωPBE's 4 to 5, reaching 5 and 7 with partly filled d shells. CAM-B3LYP was within about 1 eV in alkali halides and alkaline-earth fluorides. The DFT code gives the levels and the moments. Our own scripts find the band edges, taking levels between the k-mesh's points from a like hybrid of shorter range."}, "notes": ["The DFT code calculated the crystal as relaxed in r²SCAN, with no atom moved, in CAM-B3LYP, which has 19% exact exchange at short range and 65% at long range, with parameters fitted to molecules."], "structure": {"cell": {"a": 9.21}, "sites": [["Zr", "4a", 0.2516, 0.2516, 0.2516], ["W", "4a", 0.5914, 0.5914, 0.5914], ["W", "4a", 0.8497, 0.8497, 0.8497], ["O", "4a", 0.484, 0.484, 0.484], ["O", "4a", 0.7409, 0.7409, 0.7409], ["O", "12b", 0.036, 0.8064, 0.8166], ["O", "12b", 0.0442, 0.3036, 0.188]], "relaxed_in": "r²SCAN", "starting_structure": "a measured one from the Crystallography Open Database"}, "values": {"band_gap_by_CAM-B3LYP_in_eV": 8.35}, "notes_on_the_results": {"notes": ["Band gap (CAM-B3LYP): 8.35 eV, indirect, from R to a point near k = (0.43, 0, 0). The least direct gap is 8.43 eV, at a point near k = (0.43, 0, 0). r²SCAN's own gap is 4.16 eV, and its least direct gap is 4.24 eV. Here k is in the reciprocal axes of the conventional cell."]}, "run_times": {"this_calculation": ["CAM-B3LYP single point (44 atoms, 2×2×2 k-mesh): 1.7 min on 16 vCPUs (AMD EPYC).", "The DFT code, double-range-separated hybrid single point with band energies (44 atoms, 2×2×2 k-mesh, bands at 1 k-point): 1.8 min on 16 vCPUs (AMD EPYC).", "Together these used 56 vCPU-minutes."]}}